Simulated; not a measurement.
{"formula": "Sc5HfIn3", "space_group": "P6_3/mcm", "property": "relaxed structure and formation energy", "method": {"name": "r²SCAN", "program": "dft", "known_error": "On alloys and other crystals with few anions or none in our tests, it missed measured formation enthalpies by 0.05 eV per atom and volumes by 1.5% on average. Its competing phases and elements may have used any of our builds. Put on one zero, their energies agreed within 0.13 meV per atom in nine of ten, but about one magnetic run in fifty ended in another state."}, "notes": ["A learned potential took the relaxation's first steps, and DFT finished it. No distortion of lower symmetry was looked for, except any that an order of spins or orbitals brings, so the crystal may be unstable against one.", "The values with spin–orbit coupling rest on a further run, with no atom moved and the spins started along c. All the others leave it out.", "The hull is built from a list of measured and predicted phases of these elements, in the same method. Most of those were relaxed by a learned potential and then loosely by DFT, which in a few left the potential's cell as it was.", "In our tests the cohesive energies of 22 transition metals missed by 0.4 eV per atom on average, and a compound carries its elements' errors in proportion.", "The states at the Fermi level are averaged over about 0.1 eV.", "A label such as Sc1 counts that element's sites, in the structure's order.", "The formation energy is relative to hcp Sc (ferromagnetic in r²SCAN, unlike the real metal; the moments lower that metal by about 40 meV per Sc atom), hcp Hf and tetragonal In.", "Our list of phases has no other structure of this formula, so none was compared.", "r²SCAN can give a metal moments that are too large, or that the real one lacks, and can choose the wrong order."], "caution": "Some of these results are doubtful; see the notes after them.", "structure": {"cell": {"a": 8.705, "c": 6.231}, "sites": [["Sc", "4d", "1/3", "2/3", 0], ["Sc", "6g", 0.3229, 0, 0.25], ["Hf", "2b", 0, 0, 0], ["In", "6g", 0.6597, 0, 0.25]], "relaxed_in": "r²SCAN", "before_relaxation": {"source": "a calculated one from the Alexandria database", "space_group": "P6_3/mcm", "cell": {"a": 8.73, "c": 6.216}, "sites": [["Sc", "4d", "1/3", "2/3", 0], ["Sc", "6g", 0.3251, 0, 0.25], ["Hf", "2b", 0, 0, 0], ["In", "6g", 0.6606, 0, 0.25]]}}, "values": {"formation_energy_eV_per_atom": -0.425, "energy_above_hull_meV_per_atom": 17, "cohesive_energy_eV_per_atom": 4.17, "band_gap_eV": 0.0, "states_at_fermi_level_per_eV_per_atom": 0.69, "unenhanced_sommerfeld_coefficient_mJ_per_K2_per_mol_of_atoms": 1.63, "density_g_per_cm3": 6.07, "volume_Å3_per_atom": 22.72, "magnetic_order": "ferrimagnetic", "kind_of_order_is_decided_in_this_method": false, "net_moment_μB_per_formula_unit": 1.55, "formation_energy_with_spin_orbit_eV_per_atom": -0.427, "band_gap_with_spin_orbit_eV": 0.0, "states_at_fermi_level_with_spin_orbit_per_eV_per_atom": 0.7, "dimensions_of_bonding": 3, "is_polar": false, "nearest_neighbours_Å": {"Sc–In": 2.89, "Hf–Hf": 3.12, "Sc–Sc": 3.12}, "neighbours": {"Sc1": "8 Sc (2 at 3.12 and 6 at 3.33 Å) and 6 In at 3.27 Å", "Sc2": "5 In (2 at 2.89, 1 at 2.93 and 2 at 3.12 Å), 2 Hf at 3.21 Å and 4 Sc at 3.33 Å", "Hf": "2 Hf at 3.12 Å, 6 Sc at 3.21 Å and 6 In at 3.35 Å", "In": "9 Sc at 2.89 to 3.27 Å and 2 Hf at 3.35 Å"}, "lowest_mixture_of_other_formulas": [{"formula": "Sc2In", "space_group": "P6_3/mmc", "share_of_atoms": 0.667, "formation_energy_eV_per_atom": -0.477, "structure_is_from": "the Materials Project"}, {"formula": "ScIn", "space_group": "P4/mmm", "share_of_atoms": 0.222, "formation_energy_eV_per_atom": -0.556, "structure_is_from": "the Materials Project"}, {"formula": "Hf", "share_of_atoms": 0.111}], "energy_above_that_mixture_meV_per_atom": 17}, "notes_on_the_results": {"notes": ["The magnetic order is undecided, since the lowest states are too close to rank with confidence."]}, "run_times": {"relaxation_and_ground_state": ["The learned potential PET-MAD, first guess at the structure, which DFT may not use (18 atoms): 15 s on 4 vCPUs (AMD EPYC).", "r²SCAN single point, 2 runs (18 atoms): 23 s (175 k-points, light settings) and 57 s (36 k-points, spin-polarised) on 4 vCPUs (Intel Xeon).", "r²SCAN single point, 51 runs (18 atoms, spin-polarised): from 10 s to 4.0 min (both of those: 175 k-points, light settings) on 16 vCPUs, summing to 51 min.", "r²SCAN relaxation, 3 runs (18 atoms, 150 k-points, spin-polarised): from 43 s (6 steps) to 87 s (5 steps) on 16 vCPUs, summing to 3.1 min.", "r²SCAN single point, 6 runs (18 atoms, 175 k-points, spin-polarised, light settings): 68 s to 9.1 min each on 16 vCPUs, summing to 27 min.", "r²SCAN single point with band energies (18 atoms, 288 k-points, bands at 90 k-points, spin-polarised): 39 s on 16 vCPUs (AMD EPYC).", "r²SCAN single point with density of states (18 atoms, 80 k-points, 640-point k-mesh for the density of states, spin-polarised): 39 s on 16 vCPUs (Intel Xeon).", "r²SCAN+SOC single point with density of states (18 atoms, 80 k-points, 640-point k-mesh for the density of states): 94 s on 16 vCPUs (Intel Xeon).", "Together these used 22 vCPU-hours."]}}